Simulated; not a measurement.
{"formula": "FeTiF6", "space_group": "Immm", "property": "electric field gradients and quadrupole couplings", "method": {"name": "r²SCAN+U (U = 2.5 eV on Fe and 1.4 eV on Ti)", "program": "dft", "known_error": "In our tests on 74 crystals, none a known magnet or with a U, 83 quadrupole couplings lay typically 10% from the measured ones, but small ones can be far off, and in four salts with nearly degenerate d orbitals Fe's Mössbauer splittings were mostly 1.6 to 3 times too large."}, "notes": ["The gradients are for atoms at rest. Vzz is the tensor's principal value of largest size. A coupling is the size of eQVzz/h, for the isotope's tabulated quadrupole moment Q (Stone, IAEA, INDC(NDS)-0833, 2021). A site's number counts its element's sites in the structure's order.", "The gradients are those of the magnetic state, whose order, uneven filling of the orbitals or slight distortion can give a site a gradient or an asymmetry that the structure's symmetry forbids. Where it makes a site's atoms differ, the largest is given. An NQR line leaves out the hyperfine field of that order, which would split it.", "The remaining notes are on the crystal's structure and ground state.", "In our tests on five chlorides and bromides, the gap in r²SCAN with a U was up to 1.5 eV too narrow. We have tested no fluoride, whose gap may be several eV too narrow.", "r²SCAN+U can choose the wrong magnetic order, or give one to a crystal that really has none.", "With a U, an order of the d orbitals can distort a crystal far more than it really does."], "caution": "The crystal's structure or ground state is in some doubt; see the notes after the results.", "values": {"sites": {"Fe": {"Vzz_1e21_V_per_m2": 20.5, "asymmetry": 0.05}, "Ti": {"Vzz_1e21_V_per_m2": -1.01, "asymmetry": 0.23, "Vzz_axis": "along c (towards a neighbouring F)", "isotope": "49Ti", "quadrupole_coupling_size_MHz": 6.05, "highest_NQR_line_MHz": 1.29}, "F1": {"Vzz_1e21_V_per_m2": 8.94, "asymmetry": 0.06}, "F2": {"Vzz_1e21_V_per_m2": 9.37, "asymmetry": 0.06}}}, "structure": {"cell": {"a": 5.475, "b": 5.612, "c": 7.887}, "sites": [["Fe", "2a", 0, 0, 0], ["Ti", "2c", 0.5, 0.5, 0], ["F", "4i", 0, 0, 0.2633], ["F", "8n", 0.2578, 0.2634, 0]], "relaxed_in": "r²SCAN+U (U = 2.5 eV on Fe and 1.4 eV on Ti)", "starting_structure": "a guess, made by putting other elements into a known structure and scaling its cell"}, "ground_state": {"method": "r²SCAN+U", "program": "dft", "energy_above_hull_meV_per_atom": 7, "magnetic_order": "antiferromagnetic"}, "notes_on_the_results": {"notes": ["The remaining notes are on the crystal's structure and ground state.", "The crystal's relaxation began in space group Fm-3m with 8 atoms in the primitive cell, and didn't keep that symmetry.", "The crystal lies 7 meV per atom above another structure of this formula, one from our own calculations in space group P-1.", "The electrons with a U may settle in several states, and this is the lowest that a search found in this cell."]}, "run_times": {"this_property": ["r²SCAN+U single point with electric field gradients (16 atoms, 192 k-points, spin-polarised): 32 s on 16 vCPUs (Intel Xeon)."]}}